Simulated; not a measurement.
{"formula": "Cs2PtBr6", "space_group": "Fm-3m", "property": "electronic permittivity and Born charges", "method": {"name": "HSE06 perturbation theory, with the ions held, on the structure from r²SCAN+rVV10", "program": "dft", "known_error": "In our tests of HSE06 on 19 crystals without moments, the electronic permittivity was typically 2% from the measured one, and at worst 35% too low."}, "notes": ["The indices and the reflectance, at normal incidence, hold well below the gap and above the vibrations, and the polarisability is by Clausius and Mossotti's relation.", "Tensors have x along a and y in the plane of a and b, and a Born tensor is that of the atom at its site's listed position, with a row for each direction of the field.", "The structure's stability wasn't tested in HSE06.", "The values leave out spin–orbit coupling.", "The remaining notes are on the crystal's structure and ground state.", "In our tests on compounds of Rh, Ir, Pd, Pt or Au with oxygen or a halogen, the gap in r²SCAN+rVV10 was typically 30 to 50% narrower than HSE06's, which may itself be too wide."], "caution": "Some of these results are doubtful; see the notes after them.", "values": {"electronic_permittivity": 3.69, "refractive_index": 1.92, "principal_refractive_indices": [1.921, 1.921, 1.921], "birefringence": 0.0, "reflectance_below_the_gap": 0.099, "electronic_polarisability_Å3_per_formula_unit": 33.5, "electronic_permittivity_tensor": [[3.69, 0, 0], [0, 3.69, 0], [0, 0, 3.69]], "born_charges_e": [{"site": "Cs", "mean": 1.33}, {"site": "Pt", "mean": 1.29}, {"site": "Br", "mean": -0.66, "tensor": [[-1.46, 0, 0], [0, -0.26, 0], [0, 0, -0.26]]}]}, "structure": {"cell": {"a": 10.586}, "sites": [["Cs", "8c", 0.25, 0.25, 0.25], ["Pt", "4a", 0, 0, 0], ["Br", "24e", 0.2353, 0, 0]], "relaxed_in": "r²SCAN+rVV10", "starting_structure": "a calculated one from the Materials Project"}, "measured": ["The measured refractive index is 1.972, on a powder (Swanson et al., NBS Circular 539, 1959).", "An index that is measured with visible or near-infrared light lies above its long-wavelength limit, and the more so the nearer the light is to the gap."], "ground_state": {"method": "r²SCAN+rVV10", "program": "dft", "energy_above_hull_meV_per_atom": 0, "magnetic_order": "none"}, "notes_on_the_results": {"notes": ["Where the gap without exact exchange is narrow or closed, as it is here, HSE06's electronic permittivity can be far off."]}, "run_times": {"this_property": ["HSE06 single point (9 atoms, 3×3×3 k-mesh): 10 s on 16 vCPUs (AMD EPYC).", "HSE06 DFPT permittivity and Born charges with their ground state (9 atoms, 3×3×3 k-mesh, 4×4×4 k-mesh for the field's response in a reduced basis, 8×8×8 k-mesh for the sum of the electric susceptibility, 2×2×2 k-mesh for the exact exchange in that response): 3.4 min on 32 vCPUs (AMD EPYC).", "Together these used 1.8 vCPU-hours."]}}